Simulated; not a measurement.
{"formula": "Tl2TiO3", "space_group": "Pnma", "property": "large polarons", "method": {"name": "r²SCAN, by Fröhlich's model and Feynman's solution of it, from the band masses, the Born charges and the vibrations at Γ", "program": "dft", "known_error": "In our tests on six simple semiconductors and halides, the electrons' coupling lay within 20% of the value that follows from measurements in five (listed by Devreese, arXiv:cond-mat/0004497) and was half of it in CuCl (whose measured phonon we took from memory), and holes, edges of d or f bands and compounds of Pb, Bi or Po weren't tested."}, "notes": ["Spin–orbit coupling is left out. Where an edge is made of the levels of Tl, other than s levels, it can change that carrier's mass severalfold, and the other values change with the mass.", "Masses are in electron masses, at the polar phonons' energy from each band edge, and α is the Fröhlich coupling. The model leaves out short-range forces, which can trap a carrier whatever its α.", "Here k is in the reciprocal vectors of the cell that is given.", "The remaining notes are on the crystal's structure and ground state.", "The gap in r²SCAN is typically 20 to 30% too narrow, by our tests.", "With spin–orbit coupling a gap in r²SCAN is usually too narrow, so it needn't be nearer the real one than the gap without."], "values": {"electron_frohlich_coupling": 1.52, "electron_polaron_binding_meV": 71, "electron_polaron_mass_m_e": 0.57, "hole_frohlich_coupling": 4.17, "hole_polaron_binding_meV": 204, "hole_polaron_mass_m_e": 11, "mean_longitudinal_polar_phonon_meV": 46}, "structure": {"cell": {"a": 12.559, "b": 3.793, "c": 9.744}, "sites": [["Tl", "4c", 0.1019, 0.25, 0.1393], ["Tl", "4c", 0.1538, 0.25, 0.7628], ["Ti", "4c", 0.4037, 0.25, 0.9645], ["O", "4c", 0.0546, 0.25, 0.4617], ["O", "4c", 0.3036, 0.25, 0.0937], ["O", "4c", 0.3448, 0.25, 0.7938]], "relaxed_in": "r²SCAN", "starting_structure": "a calculated one from the Materials Project"}, "ground_state": {"method": "r²SCAN", "program": "dft", "energy_above_hull_meV_per_atom": 0, "magnetic_order": "none"}, "notes_on_the_results": {"notes": ["ε∞ is 5.13 and ε₀ is 14.1, and 1/ε∞ − 1/ε₀, as a mean over directions, is 0.124. The longitudinal polar modes that screen most lie between 16 and 95 meV. One mean stands for them only roughly.", "Electrons, at Γ: the conductivity mass is 0.43, and α uses ⟨√m⟩² = 0.44. Summed over the polar modes, α is 1.52, and with a mean phonon of 46 meV the length √(ħ/2mω) is 13.7 Å. The polaron is bound by 71.3 meV, and its mass is 0.57.", "Holes, at a point near k = (0.06, 0.19, 0.17): the conductivity mass is 4.0, and α uses ⟨√m⟩² = 3.3. Summed over the polar modes, α is 4.17, and with a mean phonon of 46 meV the length √(ħ/2mω) is 5.0 Å. The polaron is bound by 204 meV, and its mass is 11. So heavy a carrier, with so short a length, may really be a small polaron, which this model doesn't describe. At 0.36 Å⁻¹ from this edge the band is still within 0.03 eV of it, where even the heaviest fitted mass would put it 0.09 eV away. So the band is flatter along that way than the model takes it to be, or has another valley there, and these carriers' values are rough.", "Each band within 0.12 eV of an edge is calculated out to 0.4 Å⁻¹ from it, and interpolated smoothly between the calculated directions. The conductivity mass is from the carriers' mean squared speed in those bands, by Boltzmann's weights. Their kT is set to two fifths of the phonons' energy, so that a parabolic band's current would be carried at that energy.", "For the coupling and the range of masses, a band is taken as a parabola in each direction, which understates α and the polaron's mass where it flattens further out. Where it doesn't reach the phonons' energy, the parabola is fitted where it comes nearest to that, and is rough. In the coupling, a split-off band counts by its Boltzmann factor at 300 K, or is left out if it's over 0.04 eV away and flat in some direction. A polaron's mass is the conductivity mass times the factor that Feynman's whole solution gives for the ellipsoid that best fits its band."]}, "run_times": {"this_property": ["r²SCAN DFPT Γ-point phonons, permittivity and Born charges with their ground state (24 atoms, 40 k-points, further k-points of its own for the field's response): 1.9 min on 16 vCPUs (Intel Xeon).", "r²SCAN single point with band energies, 2 runs (24 atoms, 20 k-points): 14 s (bands at 56 k-points) and 42 s (bands at 393 k-points) on 16 vCPUs (AMD EPYC).", "r²SCAN single point with band energies, 3 runs (24 atoms, 20 k-points): from 15 s (bands at 1 k-point) to 25 s (bands at 15 k-points) on 4 vCPUs (AMD EPYC), summing to 57 s.", "Together these used 50 vCPU-minutes."]}}